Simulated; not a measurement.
{"formula": "VRu", "space_group": "Pm-3m", "property": "Bader charges", "method": {"name": "r²SCAN, with Bader's analysis of the density", "program": "our DFT code", "known_error": "In our tests on over 100 crystals, our DFT code's and VASP's mean charges of an element differed by 0.01 e in the median, and by about 0.3 e at most, in perchlorates, where our DFT code's match a calculation with all the electrons."}, "notes": ["A Bader charge is not an oxidation state: in a salt it's usually smaller, and in an alloy it also counts how the atoms share the space.", "Our own script averages the atoms' charges, and gives any maximum of the density on a bond between two like atoms of a non-metal or metalloid to those atoms.", "Electrons between the atoms, as in an electride, count as an atom's unless the density has a maximum there.", "The remaining notes are on the crystal's structure and ground state.", "A real form can lie above another if it is made at high pressure or temperature. DFT can also misrank two forms, as r²SCAN puts rutile above anatase, and hcp Co above bcc.", "r²SCAN can give a metal moments that are too large, or that the real one lacks, and can choose the wrong order."], "structure": {"cell": {"a": 2.997}, "sites": [["V", "1a", 0, 0, 0], ["Ru", "1b", 0.5, 0.5, 0.5]], "relaxed_in": "r²SCAN", "starting_structure": "a calculated one from the Materials Project"}, "values": {"mean_charges_e": {"V": 1.12, "Ru": -1.12}, "mean_basin_volumes_Å3": {"V": 9.3, "Ru": 17.6}}, "ground_state": {"method": "r²SCAN", "program": "our DFT code", "energy_above_hull_meV_per_atom": 16, "magnetic_order": "ferromagnetic"}, "notes_on_the_results": {"notes": ["The remaining notes are on the crystal's structure and ground state.", "Another structure of this formula, one from OQMD in space group Pmma, lies 6 meV per atom below the crystal."]}, "run_times": {"this_property": ["Our DFT code, r²SCAN single point with Bader charges (2 atoms, 8,788 k-points, spin-polarised): 20 s on 4 vCPUs (AMD EPYC)."]}}